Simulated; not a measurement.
{"formula": "C36H26S4", "space_group": "P-1", "property": "refractive index and optical absorption", "method": {"name": "r²SCAN+rVV10 by independent particles, moved to HSE06's gap, without excitons, local fields, phonons or spin–orbit coupling", "program": "dft", "known_error": "In our tests on three crystals of molecules or rare-gas atoms the refractive index was 6 to 9% too high, partly because their relaxed cells are denser than the measured ones."}, "notes": ["Local fields, which are strong in a molecule or a molecular ion, would lower the index most along its bonds, and can halve the birefringence.", "The onsets rest on HSE06's gap, which is too narrow in such crystals, and leave out excitons, which lower a real edge and so take back much of that error, or reverse it. In our two tests, that gap lay 0.3 and 0.4 eV above the measured edge of absorption.", "Coordinates of k are in the reciprocal axes of the conventional cell."], "caution": "The crystal's structure or ground state is in some doubt; see the notes after the results.", "values": {"refractive_index_at_long_wavelengths": 2.47, "electronic_permittivity": 6.4, "refractive_index_at_589_nm": 3.12, "refractive_index_at_589_nm_by_polarisation": {"at 32° from a": 1.57, "at 39° from c": 1.75, "at 45° from b": 5.99}, "birefringence_at_long_wavelengths": 1.224, "birefringence_at_589_nm": 4.423, "abbe_number": null, "onset_of_direct_absorption_at_1_per_μm_eV": 1.33, "onset_above_band_gap_eV": 0.0, "onset_of_direct_absorption_at_10_per_μm_eV": 1.5, "direct_absorption_at_589_nm_per_μm": 27, "efficiency_of_an_ideal_solar_cell_0.5_μm_thick_by_direct_absorption_percent": 32.2}, "structure": {"cell": {"a": 7.269, "b": 8.911, "c": 11.006, "alpha": 101.33, "beta": 95.06, "gamma": 108.63}, "sites": [["C", "2i", -0.0008, 0.2386, 0.0149], ["C", "2i", 0.0699, 0.4733, 0.713], ["C", "2i", 0.0859, 0.619, 0.385], ["C", "2i", 0.0935, 0.1583, 0.2131], ["C", "2i", 0.1301, 0.1836, 0.0952], ["C", "2i", 0.2227, 0.1166, 0.2899], ["C", "2i", 0.2328, 0.5592, 0.4249], ["C", "2i", 0.2403, 0.4586, 0.7681], ["C", "2i", 0.2961, 0.1582, 0.0535], ["C", "2i", 0.33, 0.3398, 0.7535], ["C", "2i", 0.3409, 0.8113, 0.5704], ["C", "2i", 0.3688, 0.6615, 0.5262], ["C", "2i", 0.391, 0.0957, 0.2493], ["C", "2i", 0.4294, 0.7724, 0.1992], ["C", "2i", 0.4238, 0.1146, 0.129], ["C", "2i", 0.4373, 0.0921, 0.7107], ["C", "2i", 0.4579, 0.9392, 0.6712], ["C", "2i", 0.4875, 0.6383, 0.1765], ["H", "2i", 0.0188, 0.8224, 0.0839], ["H", "2i", 0.0385, 0.8296, 0.7536], ["H", "2i", 0.0618, 0.3701, 0.0224], ["H", "2i", 0.0541, 0.5893, 0.7526], ["H", "2i", 0.1459, 0.7864, 0.9572], ["H", "2i", 0.1922, 0.1004, 0.382], ["H", "2i", 0.2316, 0.44, 0.3782], ["H", "2i", 0.2928, 0.7761, 0.1549], ["H", "2i", 0.3295, 0.5663, 0.8402], ["H", "2i", 0.3255, 0.1731, 0.9609], ["H", "2i", 0.4038, 0.5234, 0.1108], ["H", "2i", 0.4471, 0.9036, 0.9045], ["H", "2i", 0.4878, 0.6324, 0.57], ["S", "2i", 0.1314, 0.8125, 0.4796], ["S", "2i", 0.2388, 0.1445, 0.6553]], "relaxed_in": "r²SCAN+rVV10", "starting_structure": "a measured one from the Crystallography Open Database"}, "ground_state": {"method": "r²SCAN+rVV10", "program": "dft", "energy_above_hull_meV_per_atom": 181, "magnetic_order": "none"}, "notes_on_the_results": {"notes": ["Every transition is moved up by 0.23 eV, which makes the least direct gap 1.33 eV, as in HSE06. That is also its band gap.", "The transition across r²SCAN+rVV10's least direct gap, at the zone-boundary point k = (0, 0.5, −0.5), is allowed: its Kane energy 2|p|²/m is 1.09 eV, as a mean over polarisations.", "Some polarisation reaches 1 per μm at 1.33 eV, but from 2.78 to 2.95 eV none does, and only at 3.34 eV do they all. The first polarisation lies at 34° from a and the last at 39° from c, 66° apart. In between, the strongest absorption falls back to 0.00 per μm, at 2.82 eV.", "Up to 8 eV, the mean ε₂, smoothed by 0.1 eV, has 5 peaks, of which the lowest in energy and the most prominent are 8.1 at 1.8 eV, 9.9 at 2.1 eV, 4.2 at 5.4 eV and 3.6 at 7.7 eV.", "Light of 589 nm lies above the direct gap, so the index there is the real part of a complex one, which we haven't tested and which can change fast with the wavelength. The mean index doesn't rise from 656 nm to 486, where it is 2.55 and 1.47, so it has no Abbe number.", "The mean indices, the absorption, its onsets and the efficiency are from n and k averaged over the three principal polarisations, whose permittivities are the eigenvalues of the complex tensor. The electronic permittivity is the mean of those eigenvalues in the static limit, and so needn't be the mean index squared. At 589 nm the three polarisations have indices of 1.61, 1.77 and 6.00, and coefficients 4πk/λ of 4.3, 0.54 and 75 per μm. The principal polarisations aren't all linear here, so their indices differ from those of linear ones, which give the birefringence. The onsets that are given for single polarisations are for linear ones, which needn't be these. Where the polarisations differ much, a real film or powder can be far from their mean, depending on its grains' size and orientation.", "Sunlight (AM1.5G) offers 35.2 mA/cm² above the band gap of 1.33 eV, of which a film 500 nm thick on a mirror, with no reflection at its front, absorbs 33.9. With only the radiative loss of a perfect absorber with that gap, a film's efficiency would be 32.2%.", "At photon energies where a polarisation has a negative ε₁ and an ε₂ under 0.05, it reflects light and hardly absorbs it, so its k counts as zero in the absorption, the onsets and the efficiency.", "The remaining notes are on the crystal's structure and ground state.", "In our tests on crystals of molecules, so narrow a gap in r²SCAN+rVV10 was typically 25 to 40% narrower than HSE06's, which may itself be too narrow."]}, "run_times": {"this_property": ["HSE06 single point with band energies (66 atoms, 18 k-points, bands at 6 k-points): 71 s on 32 vCPUs (Intel Xeon).", "r²SCAN+rVV10 single point with independent-particle optics (66 atoms, 36 k-points, 256 bands, k·p interpolation between the k-points): 2.0 min on 16 vCPUs (Intel Xeon).", "r²SCAN+rVV10 single point with independent-particle optics (66 atoms, 36 k-points, 1 k-point for the optics, 79 empty bands): 21 s on 16 vCPUs (AMD EPYC).", "Together these used 76 vCPU-minutes."]}}